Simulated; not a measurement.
{"formula": "PtSb2", "space_group": "Pa-3", "property": "an insulator's band gap by Slater's half-occupation idea, a semilocal stand-in for GW", "method": {"name": "the DFT-1/2 method, starting from the crystal as relaxed in r²SCAN", "program": "VASP 6.6.1; Quantum ESPRESSO 7.5 for the free atoms' tabulated potentials", "run_in": "PBEsol-1/2", "in_general": "Ferreira, Marques and Teles's method (2008) adds to PBEsol the change in an atom's potential on losing half an electron, cut off to give the widest gap. It is self-consistent, without spin–orbit coupling. Against Tran and Blaha's measured gaps (2017), ours average 0.3 eV too wide for 32 semiconductors (at worst 1.0), and too narrow for five wide-gap oxides (0.5), seven wide-gap halides (1.0), and copper(I) oxide and halides (0.9). Quantum ESPRESSO's atomic code gives that change in the potential, and VASP the levels. Our own scripts trim the change, add it to the PAW data, choose the shells and radii, and find the band edges.", "caveats": ["Its base functional and its rule for d shells were kept here partly because the alternatives overshot measured gaps further, and this crystal may have been among those compared."]}, "structure": {"cell": {"a": 6.504}, "sites": [["Pt", "4a", 0, 0, 0], ["Sb", "8c", 0.3754, 0.3754, 0.3754]], "relaxed_in": "r²SCAN", "starting_structure": "a measured one from the Crystallography Open Database"}, "values": {"band_gap_in_PBEsol-1/2_in_eV": 0, "excess_of_the_least_direct_gap_over_the_band_gap_in_PBEsol-1/2_in_eV": null}, "notes_on_the_results": {"notes": ["Band gap in PBEsol-1/2, by VASP, on the structure that r²SCAN gave: none, as the valence and conduction bands overlap, by at least 0.03 eV.", "In plain PBEsol, the valence top's projection on the atoms' orbitals is 82% Sb p. A quarter of an electron was taken from Sb 5p, since its atoms are bonded to corrected atoms and share the hole with them.", "The radius was scanned on a coarser k-mesh, where plain PBEsol gives no gap, and its bands overlap by at least 0.21 eV. With Sb 5p's potential cut off at any of 9 radii from 0.46 to 3.05 Å, there is no gap.", "With the correction, the projection is 78% Sb p at the valence top, and 44% Pt d, 29% Pt s and 21% Sb s at the conduction bottom.", "Band gap in r²SCAN itself, by our DFT code in the ground state: none, or under 0.05 eV, as the valence and conduction bands touch or nearly do. The valence bands' top is at a point near k = (0.23, 0, 0), and the conduction bands' bottom at R. Here k is in the reciprocal axes of the conventional cell."]}, "run_times": {"this_calculation": ["VASP, PBEsol-1/2 ground state and band-edge search, with the coarser runs that choose the correction (12 atoms, 5×5×5 k-mesh): 32 min on 16 vCPUs (Intel Xeon)."]}}